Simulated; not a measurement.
{"formula": "Rb2WOCl5", "space_group": "I4mm", "property": "altermagnetism and spin splitting", "method": {"name": "r²SCAN+U+rVV10 (U = 3 eV on W)", "program": "dft", "known_error": "Its classing of a given order agreed with a second analysis for all 137 antiferromagnets in our tests, so it is as sure as the calculated order and structure."}, "notes": ["In the calculated order, spins are opposed in half of the W–W pairs at 6.91 Å and in all at 6.98 Å. The real crystal's pattern can be another.", "The values leave out spin–orbit coupling.", "The remaining notes are on the crystal's structure and ground state.", "The magnetic orders were compared without spin–orbit coupling, which is strong on W, and can change which is lowest.", "r²SCAN+U+rVV10 can choose the wrong magnetic order, or give one to a crystal that really has none.", "A U can give moments to a compound with one d electron that really has none, as it does the metal SrVO₃, and VO₂, whose ions really pair."], "caution": "The crystal's structure or ground state is in some doubt; see the notes after the results.", "structure": {"cell": {"a": 6.98, "c": 9.671}, "sites": [["Rb", "4b", 0, 0.5, 0], ["W", "2a", 0, 0, 0.2283], ["O", "2a", 0, 0, 0.0518], ["Cl", "2a", 0, 0, 0.4902], ["Cl", "8c", 0.2426, 0.2426, 0.2513]], "relaxed_in": "r²SCAN+U+rVV10 (U = 3 eV on W)", "starting_structure": "a calculated one from the Alexandria database"}, "values": {"is_altermagnet": false, "largest_spin_moment_within_a_sphere_μB": 0.33}, "ground_state": {"method": "r²SCAN+U+rVV10", "program": "dft", "energy_above_hull_meV_per_atom": 0, "magnetic_order": "antiferromagnetic"}, "notes_on_the_results": {"notes": ["It isn't an altermagnet, since a translation takes one spin's atoms to the other's, which makes the two spins' bands the same at every k-point. None of the orders that were searched is one.", "The remaining notes are on the crystal's structure and ground state.", "The gap in r²SCAN+U+rVV10 may be too narrow, but a U on Mo or W can also open a gap in a crystal that is really a metal."]}}